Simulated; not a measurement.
{"material": "amorphous SiO₂/largely crystalline HfO₂ with an oxide layer of 75% Ge and 25% Pr", "family": "dipole layers between amorphous silica and largely crystalline hafnia", "design": {"dopant": "Ge", "codopant": "Pr", "share": 25}, "added_cations_1e14_per_cm2": {"Ge": 5.44, "Pr": 1.81}, "method": "Learned potentials made this structure. NEP89 quenched the two films, and PET-MAD relaxed them, and then, with every mass set to 25 u, melted the middle of the stack at 5000 K, held it at 3200 K for 4.5 ps, cooled it to 1400 K in 9 ps and then to 100 K, and relaxed it. r²SCAN in our DFT code at 500 eV (PAW, Γ point, dipole correction) then relaxed it for up to 12 steps, towards 0.12 eV/Å. Atoms tagged 0 stayed where the potentials put them, and those tagged 2 moved as one body. The undoped stacks' and crystalline oxides' values were calculated beforehand in our DFT code, with the same PAW files. A threshold shift is the vacuum step of a blank, which is the same stack with a layer of HfO₂, less this stack's. The learned potential is poor for open 4f shells, so it melted La in place of Pr, and only the DFT relaxation tells the two apart. There Pr is trivalent, with its 4f electrons held in the core, so their levels are left out of the gap.", "check_against_measurements": "This method missed its check: for six elements, differences between mean shifts were 0.32 V off, where 0.25 was allowed and predicting no change gives 0.44. That supports a large change's direction, and not its size. The other quantities are unchecked. No measured shift was compared for Ge. No measured shift was compared for Pr.", "limits": "There is no silicon channel, gate metal or fixed charge, and the layer was put at the interface by hand. The potentials have no explicit long-range electrostatics. PET-MAD's energies favour large dipoles more than r²SCAN's do, so it probably exaggerates differences between layers. The slab's free faces can set its gap. The melt's height is fixed by an assumed volume for each oxide, which the added thickness mostly repeats.", "note": "This is one small glass. Its step scatters from glass to glass by 0.6 to 1.2 V, depending on the layer, so only the mean of many is a prediction. A state's shares are as our DFT code divides it among the atoms, and another division would give other shares.", "caution": "Some of these results are doubtful; see the notes after them.", "zero_of_the_shifts": "The blank only adds HfO₂ to HfO₂, which should shift nothing, yet its vacuum step lies 0.26 ± 0.05 V from that of the stack with no layer, for an unknown cause. So the zero of these shifts is unsure by about that much, and those from the blank were mostly more negative than the measured ones. This layer's mean shift is negative from the blank and positive from the stack with no layer, so the calculation doesn't show which way it moves a threshold.", "threshold_shift_of_all_cells_V": {"mean": -0.194, "standard_error": 0.071, "cells": 126, "mean_from_the_stack_with_no_layer": 0.079}, "r2SCAN": {"vacuum_step_hafnia_less_silica_eV": -1.032, "slab_gap_eV": 3.759, "highest_filled_state_shares": {"Si": 0.0, "O": 0.96, "Hf": 0.02, "Pr": 0.01, "Ge": 0.02}, "lowest_empty_state_shares": {"Si": 0.02, "O": 0.57, "Hf": 0.05, "Pr": 0.02, "Ge": 0.35}, "threshold_shift_V": -0.584, "largest_force_left_eV_per_angstrom": 0.102, "dopants": {"Ge": {"effective_coordination_number": 4.25, "oxygen_bond_angstrom": 1.797, "share_of_its_oxygens_on_Si": 0.08, "share_of_its_oxygens_on_Hf": 0.79}, "Pr": {"effective_coordination_number": 4.77, "oxygen_bond_angstrom": 2.388, "share_of_its_oxygens_on_Si": 0.18, "share_of_its_oxygens_on_Hf": 0.73}}, "Si_O_Si_bridges": 46, "oxygens_on_one_Si": 4, "O_O_bonds": 0}, "structure_from_the_learned_potentials": {"cell_angstrom": [10.5, 10.5, 29.0], "elements": "Si O Si O O O O O O Si O O O O Si Si O Si O Si O O O O Si O Si Si O O Si O O Si Si Si O O O Si O Si O O O Si Si Si Si O O O O O O O O O O O Si Si O O Si O O Si O O O O Hf O O O O O O O O O O O Hf Hf Hf O Hf O O O O O Hf Hf O O Hf O Hf O O O Hf O O O O Hf Hf O O Hf O O O O Hf Hf O O Hf Hf O O Hf O O Hf O O O Hf Hf O O O Hf O Hf O Hf O O Pr O O O Ge O Ge O O O Ge Ge O O Ge O O O O Ge Pr O", "tags": "11101010110010101110000110000110000010011010110111100110111000100001110011112122211211121222111221212222121122212221211121121112211112211221222211111111111111111111111", "positions_angstrom": [[5.196, 8.266, 11.791], [10.251, 0.78, 10.096], [2.46, 9.093, 11.406], [9.895, 1.526, 6.109], [6.196, 2.687, 12.192], [2.95, 8.216, 5.387], [1.207, 5.203, 16.168], [3.954, 6.67, 8.812], [8.55, 1.666, 11.838], [8.043, 8.567, 12.789], [7.539, 0.433, 5.341], [5.524, 9.154, 5.312], [9.506, 3.557, 17.98], [8.316, 4.594, 7.753], [8.973, 0.346, 10.998], [4.426, 3.384, 8.635], [6.445, 2.513, 17.83], [7.258, 4.407, 8.945], [1.807, 2.232, 10.472], [0.412, 2.685, 6.652], [1.203, 8.597, 7.298], [1.874, 0.763, 8.277], [1.94, 2.366, 6.236], [7.599, 5.663, 9.963], [8.493, 5.77, 11.322], [10.326, 4.081, 6.087], [7.068, 9.426, 5.782], [8.041, 10.284, 8.382], [0.317, 2.795, 8.281], [5.361, 8.403, 10.164], [2.09, 1.579, 11.962], [9.375, 7.399, 7.333], [2.1, 6.208, 6.881], [9.219, 7.242, 5.715], [4.06, 9.236, 6.042], [2.875, 1.327, 7.087], [1.286, 2.399, 13.045], [3.12, 4.274, 8.307], [8.546, 5.795, 5.39], [7.632, 2.947, 11.522], [4.943, 6.718, 12.198], [1.636, 7.568, 6.109], [8.05, 7.09, 12.112], [5.764, 4.244, 8.282], [7.527, 3.124, 9.914], [4.64, 2.901, 11.803], [8.265, 1.59, 6.218], [4.146, 8.265, 9.068], [0.674, 6.934, 10.508], [3.716, 1.642, 12.199], [7.798, 10.328, 9.963], [0.289, 7.352, 5.182], [3.415, 0.221, 6.043], [10.122, 5.901, 11.198], [2.88, 8.974, 9.823], [9.588, 9.929, 8.046], [8.306, 4.334, 12.129], [4.551, 3.085, 10.205], [9.055, 9.602, 12.036], [7.849, 1.303, 7.796], [10.303, 8.498, 8.096], [2.657, 5.803, 8.356], [1.544, 6.027, 9.505], [7.112, 9.356, 7.414], [8.732, 4.411, 6.209], [4.313, 8.902, 7.593], [8.168, 8.371, 5.181], [0.899, 1.629, 9.286], [1.744, 10.466, 11.835], [10.384, 8.048, 9.639], [4.19, 2.051, 7.732], [7.878, 3.098, 5.716], [4.148, 9.872, 18.522], [0.688, 3.236, 19.891], [9.443, 6.274, 17.973], [4.256, 5.942, 20.153], [0.755, 4.267, 23.818], [2.63, 5.85, 14.005], [4.257, 4.267, 23.818], [0.756, 9.516, 23.819], [9.508, 1.858, 21.809], [4.201, 0.732, 20.123], [9.702, 2.63, 15.132], [7.757, 9.515, 23.818], [4.132, 4.497, 18.115], [0.818, 4.733, 18.25], [5.872, 7.245, 19.599], [4.258, 9.516, 23.818], [2.594, 7.241, 19.731], [6.007, 9.833, 21.999], [6.005, 1.86, 21.809], [9.508, 9.832, 21.998], [10.036, 9.026, 18.146], [7.547, 4.249, 16.366], [9.452, 2.16, 19.688], [2.506, 8.365, 23.389], [4.253, 7.075, 23.756], [6.752, 1.64, 15.386], [9.508, 3.116, 23.391], [7.777, 8.524, 19.469], [4.257, 5.7, 22.288], [7.759, 4.266, 23.819], [7.759, 7.074, 23.759], [4.258, 1.826, 23.766], [9.582, 7.461, 19.675], [2.506, 4.585, 22.0], [0.848, 8.487, 20.199], [7.72, 3.319, 19.858], [9.508, 4.58, 21.996], [6.007, 3.115, 23.392], [9.508, 8.365, 23.39], [7.917, 0.702, 20.196], [0.757, 7.074, 23.763], [4.258, 0.454, 22.293], [2.501, 7.111, 21.805], [4.352, 3.134, 19.556], [0.758, 1.825, 23.764], [0.715, 5.956, 19.981], [8.35, 2.331, 16.408], [9.17, 7.859, 16.092], [2.509, 1.863, 21.81], [5.327, 8.252, 17.893], [7.834, 4.827, 18.453], [2.507, 3.117, 23.393], [0.565, 0.652, 20.064], [7.824, 6.09, 20.092], [2.422, 2.108, 19.639], [6.008, 4.583, 22.0], [6.008, 7.109, 21.807], [6.071, 1.856, 19.716], [7.873, 9.377, 16.796], [8.905, 1.025, 17.973], [5.728, 5.702, 14.54], [7.758, 0.45, 22.291], [0.756, 5.702, 22.289], [6.158, 0.085, 18.673], [2.405, 8.664, 18.254], [7.757, 1.824, 23.761], [0.758, 0.453, 22.292], [4.455, 3.421, 16.414], [7.759, 5.7, 22.289], [9.51, 7.108, 21.807], [6.007, 8.366, 23.389], [2.508, 9.837, 22.001], [3.837, 9.025, 12.269], [5.664, 8.623, 15.708], [2.628, 5.903, 18.174], [8.985, 5.867, 14.638], [5.942, 5.533, 18.307], [7.371, 5.562, 15.222], [4.577, 0.369, 16.63], [5.383, 1.939, 16.444], [2.277, 0.545, 18.342], [8.366, 8.566, 14.354], [3.595, 7.512, 15.769], [4.309, 5.664, 13.456], [7.881, 10.038, 18.463], [2.314, 3.391, 18.062], [7.302, 6.938, 16.313], [2.069, 6.706, 15.585], [6.431, 8.95, 12.62], [1.515, 7.767, 11.628], [0.621, 7.725, 15.566], [4.088, 4.168, 12.621], [1.031, 9.751, 18.888], [0.325, 4.178, 14.061], [4.256, 8.486, 20.091]]}, "structure_after_r2SCAN": {"cell_angstrom": [10.5, 10.5, 29.0], "elements": "Si O Si O O O O O O Si O O O O Si Si O Si O Si O O O O Si O Si Si O O Si O O Si Si Si O O O Si O Si O O O Si Si Si Si O O O O O O O O O O O Si Si O O Si O O Si O O O O Hf O O O O O O O O O O O Hf Hf Hf O Hf O O O O O Hf Hf O O Hf O Hf O O O Hf O O O O Hf Hf O O Hf O O O O Hf Hf O O Hf Hf O O Hf O O Hf O O O Hf Hf O O O Hf O Hf O Hf O O Pr O O O Ge O Ge O O O Ge Ge O O Ge O O O O Ge Pr O", "tags": "11101010110010101110000110000110000010011010110111100110111000100001110011112122211211121222111221212222121122212221211121121112211112211221222211111111111111111111111", "positions_angstrom": [[5.174, 8.249, 11.75], [10.257, 0.772, 10.084], [2.449, 9.067, 11.397], [9.895, 1.526, 6.109], [6.21, 2.654, 12.173], [2.95, 8.216, 5.387], [1.174, 5.1, 15.971], [3.954, 6.67, 8.812], [8.568, 1.66, 11.82], [8.026, 8.545, 12.74], [7.539, 0.433, 5.341], [5.524, 9.154, 5.312], [9.482, 3.414, 17.77], [8.316, 4.594, 7.753], [8.981, 0.338, 10.986], [4.426, 3.384, 8.635], [6.416, 2.359, 17.602], [7.255, 4.395, 8.937], [1.83, 2.219, 10.454], [0.412, 2.685, 6.652], [1.203, 8.597, 7.298], [1.874, 0.763, 8.277], [1.94, 2.366, 6.236], [7.58, 5.652, 9.948], [8.486, 5.752, 11.295], [10.326, 4.081, 6.087], [7.068, 9.426, 5.782], [8.041, 10.284, 8.382], [0.317, 2.795, 8.281], [5.37, 8.429, 10.135], [2.118, 1.543, 11.936], [9.375, 7.399, 7.333], [2.1, 6.208, 6.881], [9.219, 7.242, 5.715], [4.06, 9.236, 6.042], [2.875, 1.327, 7.087], [1.326, 2.371, 13.006], [3.12, 4.274, 8.307], [8.546, 5.795, 5.39], [7.637, 2.927, 11.5], [4.891, 6.696, 12.093], [1.636, 7.568, 6.109], [8.034, 7.084, 12.042], [5.764, 4.244, 8.282], [7.538, 3.109, 9.893], [4.655, 2.847, 11.772], [8.265, 1.59, 6.218], [4.146, 8.262, 9.061], [0.67, 6.922, 10.499], [3.746, 1.576, 12.159], [7.793, 10.335, 9.959], [0.289, 7.352, 5.182], [3.415, 0.221, 6.043], [10.116, 5.877, 11.176], [2.868, 8.944, 9.814], [9.588, 9.929, 8.046], [8.307, 4.318, 12.1], [4.579, 3.024, 10.177], [9.048, 9.585, 12.012], [7.849, 1.303, 7.796], [10.303, 8.498, 8.096], [2.657, 5.803, 8.356], [1.539, 6.014, 9.499], [7.112, 9.356, 7.414], [8.732, 4.411, 6.209], [4.313, 8.902, 7.593], [8.168, 8.371, 5.181], [0.903, 1.628, 9.283], [1.732, 10.441, 11.8], [10.384, 8.043, 9.636], [4.19, 2.051, 7.732], [7.878, 3.098, 5.716], [4.12, 9.707, 18.284], [0.676, 3.067, 19.66], [9.423, 6.135, 17.745], [4.222, 5.775, 19.916], [0.726, 4.094, 23.578], [2.555, 5.746, 13.824], [4.227, 4.094, 23.578], [0.726, 9.343, 23.579], [9.478, 1.685, 21.569], [4.148, 0.578, 19.885], [9.67, 2.557, 14.92], [7.727, 9.342, 23.578], [4.112, 4.336, 17.878], [0.798, 4.574, 18.025], [5.848, 7.082, 19.36], [4.228, 9.343, 23.578], [2.574, 7.081, 19.498], [5.978, 9.66, 21.759], [5.975, 1.687, 21.569], [9.478, 9.66, 21.758], [10.035, 8.826, 17.898], [7.527, 4.106, 16.15], [9.436, 2.006, 19.455], [2.476, 8.192, 23.149], [4.224, 6.903, 23.516], [6.749, 1.493, 15.147], [9.478, 2.943, 23.151], [7.76, 8.372, 19.272], [4.228, 5.528, 22.048], [7.729, 4.093, 23.579], [7.73, 6.901, 23.519], [4.228, 1.653, 23.526], [9.56, 7.305, 19.458], [2.477, 4.412, 21.76], [0.827, 8.334, 19.976], [7.69, 3.151, 19.636], [9.478, 4.407, 21.756], [5.978, 2.943, 23.152], [9.478, 8.192, 23.15], [7.904, 0.531, 19.956], [0.727, 6.901, 23.523], [4.229, 0.281, 22.053], [2.471, 6.938, 21.565], [4.327, 2.975, 19.323], [0.728, 1.652, 23.524], [0.695, 5.793, 19.744], [8.348, 2.18, 16.175], [9.197, 7.73, 16.013], [2.479, 1.69, 21.57], [5.3, 8.095, 17.682], [7.804, 4.661, 18.236], [2.477, 2.945, 23.153], [0.531, 0.475, 19.82], [7.808, 5.925, 19.856], [2.405, 1.94, 19.401], [5.978, 4.41, 21.76], [5.978, 6.936, 21.567], [6.027, 1.723, 19.484], [7.826, 9.252, 16.649], [8.901, 0.876, 17.753], [5.753, 5.662, 14.36], [7.728, 0.278, 22.051], [0.727, 5.53, 22.049], [6.105, -0.061, 18.494], [2.378, 8.495, 18.014], [7.727, 1.651, 23.521], [0.729, 0.28, 22.052], [4.434, 3.263, 16.171], [7.73, 5.527, 22.049], [9.48, 6.936, 21.567], [5.977, 8.193, 23.149], [2.478, 9.664, 21.761], [3.829, 9.008, 12.253], [5.759, 8.522, 15.506], [2.622, 5.756, 17.93], [8.993, 5.807, 14.514], [5.913, 5.364, 18.088], [7.374, 5.468, 15.07], [4.604, 0.197, 16.393], [5.377, 1.787, 16.199], [2.245, 0.384, 18.099], [8.319, 8.499, 14.298], [3.63, 7.374, 15.488], [4.274, 5.635, 13.362], [7.825, 9.919, 18.301], [2.299, 3.238, 17.837], [7.301, 6.811, 16.194], [2.066, 6.624, 15.405], [6.404, 8.912, 12.603], [1.504, 7.741, 11.628], [0.63, 7.64, 15.404], [4.091, 4.137, 12.521], [1.013, 9.582, 18.644], [0.309, 4.17, 13.915], [4.224, 8.328, 19.861]]}, "notes_on_the_results": {"known_limit": "Where our DFT code holds a lanthanide's 4f shell in the core, it uses pslibrary's PAW files with an added f projector. That projector was set by agreement with VASP, so a repeat in VASP isn't wholly independent. "}, "run_times": ["melt and quench of 2 cells with the learned potential PET-MAD, 64 runs (167 atoms): 2,354 to 7,652 s each on 4 vCPUs (AMD EPYC, Intel Xeon).", "r²SCAN relaxation in our DFT code, 128 runs (167 atoms): 115 to 1,089 s each on 16 vCPUs (AMD EPYC, Intel Xeon).", "HSE06 single point in our DFT code, 4 runs (167 atoms): 449 to 905 s each on 16 vCPUs (AMD EPYC, Intel Xeon)."]}